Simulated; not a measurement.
{"formula": "In2VF4", "space_group": "I4/mmm", "property": "magnetic ground state among collinear orders", "method": {"name": "r²SCAN+U (U = 1 eV on V)", "program": "dft", "known_error": "On oxides and halides with a U in our tests, it told rightly whether a magnet has a net moment or is an antiferromagnet in 158 of 184, missed measured ordered moments by 0.3 μB on average, and gave an order to 10 of 11 that really have none. Its competing phases and elements may have used any of our builds. Put on one zero, their energies agreed within 0.13 meV per atom in nine of ten, but about one magnetic run in fifty ended in another state."}, "notes": ["The moments are spins alone, and a site's is that within a sphere whose radius is about 0.4 of its atom's shortest bond.", "In our tests on five chlorides and bromides, the gap in r²SCAN with a U was up to 1.5 eV too narrow. We have tested no fluoride, whose gap may be several eV too narrow."], "caution": "Some of these results are doubtful; see the notes after them.", "structure": {"cell": {"a": 4.139, "c": 13.798}, "sites": [["In", "4e", 0, 0, 0.3476], ["V", "2a", 0, 0, 0], ["F", "4c", 0, 0.5, 0], ["F", "4e", 0, 0, 0.1506]], "relaxed_in": "r²SCAN+U (U = 1 eV on V)", "starting_structure": "a calculated one from the Alexandria database"}, "values": {"magnetic_order": "antiferromagnetic", "kind_of_order_is_decided_in_this_method": true, "net_moment_μB_per_formula_unit": 0.0, "site_moments_μB": {"V": [2.24, -2.24]}, "list_of_orders": [{"order": "the ground state's order (spins opposed in all of the V–V pairs at 4.14 Å and half at 7.49 Å)", "energy_meV_per_magnetic_atom": -18.5}, {"order": "spins opposed in half of the V–V pairs at 4.14 Å and half at 7.49 Å", "energy_meV_per_magnetic_atom": -9.3}, {"order": "parallel spins", "energy_meV_per_magnetic_atom": 0}, {"order": "spins opposed in none of the V–V pairs at 4.14 Å and all at 7.49 Å", "energy_meV_per_magnetic_atom": 0.0}]}, "ground_state": {"method": "r²SCAN+U", "program": "dft", "energy_above_hull_meV_per_atom": 121}, "notes_on_the_results": {"notes": ["By their coarse meshes of k-points, the list's energies can be several meV off.", "Spins are opposed in all of the V–V pairs at 4.14 Å and in none at 5.85 Å. The spins form alternating (110) layers, 2.9 Å apart. The pairs that F bridges at over 140° are V–F–V at 4.14 Å (180°), all opposed.", "This is the lowest state found from five collinear starts. The list's distances and energies, per V, are from rougher runs with fewer k-points, on the structure relaxed from parallel spins. With the two compared states relaxed and with the full k-points, this state lies 18.7 meV per V below parallel spins. The list leaves out the state without moments, which lies at +3108."]}}